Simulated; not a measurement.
{"formula": "Tl3OBr", "space_group": "P6_3/mmc", "property": "band gap under pressure", "method": {"name": "r²SCAN+rVV10, from cells of slightly less and more volume with the shape and atoms relaxed, at 0 K", "program": "dft", "known_error": "In our tests of r²SCAN on nine mostly stiff crystals without moments, the gap's dE/d ln V was on average 1.0 eV from the measured one and its dE/dP 7 meV per GPa, though a soft crystal's error per GPa can be many times that."}, "notes": ["The slopes leave out spin–orbit coupling, which can change them.", "The remaining notes are on the crystal's structure and ground state.", "The gap in r²SCAN+rVV10 is typically 20 to 30% too narrow, by our tests.", "With spin–orbit coupling a gap in r²SCAN+rVV10 is usually too narrow, so it needn't be nearer the real one than the gap without."], "values": {"gap_slope_with_pressure_meV_per_GPa": -80.4, "gap_slope_with_log_volume_eV": 2.34, "least_direct_gap_slope_with_log_volume_eV": 2.34, "hydrostatic_bulk_modulus_GPa": 29.1}, "structure": {"cell": {"a": 6.972, "c": 6.297}, "sites": [["Tl", "6h", 0.8357, 0.6714, 0.25], ["O", "2a", 0, 0, 0], ["Br", "2c", "1/3", "2/3", 0.25]], "relaxed_in": "r²SCAN+rVV10", "starting_structure": "a calculated one, made by putting other elements into a structure from the Materials Project or the Crystallography Open Database and relaxing it with the learned potential PET-OMat"}, "ground_state": {"method": "r²SCAN+rVV10", "program": "dft", "energy_above_hull_meV_per_atom": 10, "band_gap_eV": 1.51, "band_gap_with_spin_orbit_eV": 1.3, "magnetic_order": "none"}, "notes_on_the_results": {"notes": ["With 2% less and more volume (steps of 0.02 in ln V), and the shape and atoms relaxed, the pressure changes by +0.62 and −0.55 GPa, which is a bulk modulus of 29.1 GPa. Each 1% of volume changes a by 0.34% and c by 0.33%.", "The r²SCAN+rVV10 gap changes by −48 meV when squeezed and by +46 meV when stretched, so dE/d ln V is 2.34 eV and dE/dP is −80.4 meV per GPa.", "The gap stays direct, so the least direct gap has nearly the same slope."]}, "run_times": {"this_property": ["r²SCAN+rVV10 relaxation in a fixed cell, 5 runs (10 atoms, 162 k-points): from 4 s (1 step) to 7 s (2 steps) on 16 vCPUs, summing to 28 s.", "r²SCAN+rVV10 single point with band energies, 3 runs (10 atoms, 4×4×4 k-mesh): from 5 s (bands at 29 k-points) to 6 s (bands at 40 k-points) on 4 vCPUs (AMD EPYC), summing to 17 s.", "Together these used 8.6 vCPU-minutes."]}}